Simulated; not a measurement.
{"formula": "HfRh2Pt", "space_group": "P4/mmm", "property": "Bader charges", "method": {"name": "r²SCAN, with Bader's analysis of the density", "program": "our DFT code", "known_error": "In our tests on over 100 crystals, our DFT code's and VASP's mean charges of an element differed by 0.01 e in the median, and by about 0.3 e at most, in perchlorates, where our DFT code's match a calculation with all the electrons."}, "notes": ["A Bader charge is not an oxidation state: in a salt it's usually smaller, and in an alloy it also counts how the atoms share the space.", "Our own script averages the atoms' charges, and gives any maximum of the density on a bond between two like atoms of a non-metal or metalloid to those atoms.", "Electrons between the atoms, as in an electride, count as an atom's unless the density has a maximum there.", "The values leave out spin–orbit coupling."], "structure": {"cell": {"a": 3.971, "c": 3.881}, "sites": [["Hf", "1a", 0, 0, 0], ["Rh", "2e", 0, 0.5, 0.5], ["Pt", "1c", 0.5, 0.5, 0]], "relaxed_in": "r²SCAN", "starting_structure": "a calculated one from the Alexandria database"}, "values": {"mean_charges_e": {"Hf": 1.85, "Rh": -0.47, "Pt": -0.91}, "mean_basin_volumes_Å3": {"Hf": 11.5, "Rh": 15.8, "Pt": 18.2}}, "ground_state": {"method": "r²SCAN", "program": "our DFT code", "energy_above_hull_meV_per_atom": 0, "magnetic_order": "none"}, "run_times": {"this_property": ["Our DFT code, r²SCAN single point with Bader charges (4 atoms, 3,528 k-points): 24 s on 4 vCPUs (AMD EPYC)."]}}